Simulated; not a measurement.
{"formula": "La2H2ICl3", "space_group": "P3m1", "property": "refractive index and optical absorption", "method": {"name": "r²SCAN+rVV10 by independent particles, moved to HSE06's gap, without excitons, local fields, phonons or spin–orbit coupling", "program": "dft", "known_error": "In our tests on 54 crystals with direct gaps over 1.2 eV, it missed the refractive index measured below the gap by 3% on average, while Abbe numbers were about a quarter too high, and absorption near the edge was often only half the measured."}, "notes": ["The onsets rest on HSE06's gap, which is too narrow in such halides, and leave out excitons, which lower a real edge and so take back part of that error. In our tests on five, that gap lay from 1.5 eV under the measured edge of absorption to 0.3 above it.", "The remaining notes are on the crystal's structure and ground state.", "The gap of a halide in r²SCAN+rVV10 is typically 25 to 35% too narrow, by our tests.", "With spin–orbit coupling a gap in r²SCAN+rVV10 is usually too narrow, so it needn't be nearer the real one than the gap without."], "caution": "Some of these results are doubtful; see the notes after them.", "values": {"refractive_index_at_long_wavelengths": 2.01, "electronic_permittivity": 4.06, "refractive_index_at_589_nm": 2.07, "refractive_index_at_589_nm_by_polarisation": {"across c": 2.11, "along c": 2.0}, "birefringence_at_long_wavelengths": 0.096, "birefringence_at_589_nm": 0.108, "abbe_number": 25, "onset_of_direct_absorption_at_1_per_μm_eV": 4.53, "onset_above_band_gap_eV": 0.01, "onset_of_direct_absorption_at_10_per_μm_eV": 4.85, "direct_absorption_at_589_nm_per_μm": 0, "efficiency_of_an_ideal_solar_cell_0.5_μm_thick_by_direct_absorption_percent": 0.0}, "structure": {"cell": {"a": 4.083, "c": 13.5}, "sites": [["La", "1a", 0, 0, 0], ["La", "1a", 0, 0, 0.4691], ["H", "1b", "1/3", "2/3", 0.4691], ["H", "1c", "2/3", "1/3", 0.9959], ["I", "1b", "1/3", "2/3", 0.8339], ["Cl", "1b", "1/3", "2/3", 0.1283], ["Cl", "1c", "2/3", "1/3", 0.3389], ["Cl", "1c", "2/3", "1/3", 0.5993]], "relaxed_in": "r²SCAN+rVV10", "starting_structure": "a calculated one from the Open Quantum Materials Database"}, "ground_state": {"method": "r²SCAN+rVV10", "program": "dft", "energy_above_hull_meV_per_atom": 4, "magnetic_order": "none"}, "notes_on_the_results": {"notes": ["Every transition is moved up by 0.80 eV, which makes the least direct gap 4.53 eV, as in HSE06. That is also its band gap.", "The transition across r²SCAN+rVV10's least direct gap, at Γ, is allowed: its Kane energy 2|p|²/m is 1.26 eV, as a mean over polarisations (1.9 across c and 0.00 along c). That is summed over the 2 transitions within about 0.03 eV of the lowest.", "Some polarisation reaches 1 per μm at 4.53 eV, and at 4.81 eV all of them do, a spread of 0.28 eV. By axis, it is first reached at 4.53 eV across c and 4.81 eV along c.", "Up to 12 eV, the mean ε₂, smoothed by 0.1 eV, has peaks of 5.0 at 5.7 eV, 7.6 at 7.2 eV and 6.0 at 8.3 eV.", "Local fields would lower the index and the absorption most for light polarised perpendicular to its layers. In our tests on four layered semiconductors, that index less the one within the layers was 0.2 to 0.6 too high, so a large birefringence may be half the real one, and a small one many times too small or of the wrong sign. If p, d or f levels of I form a band edge, spin–orbit coupling mixes them, which can shrink the spread between polarisations. r²SCAN+rVV10 misplaces the f levels of La, so the transitions from or to them are unreliable.", "Spin–orbit coupling, which is left out, narrows the least direct gap by 0.33 eV, and may move the onsets by as much.", "The remaining notes are on the crystal's structure and ground state.", "The crystal's relaxation moved far from the starting structure."]}, "run_times": {"this_property": ["HSE06 single point with band energies (8 atoms, 36 k-points, bands at 4 k-points): 10 s on 16 vCPUs (Intel Xeon).", "r²SCAN+rVV10 single point with independent-particle optics (8 atoms, 98 k-points, 92 bands, k·p interpolation between the k-points): 25 s on 4 vCPUs (Intel Xeon).", "r²SCAN+rVV10 single point with independent-particle optics (8 atoms, 98 k-points, 1 k-point for the optics, 43 empty bands): 18 s on 4 vCPUs (Intel Xeon).", "Together these used 5.5 vCPU-minutes."]}}